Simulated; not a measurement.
{"formula": "Be2SnGeAs4", "space_group": "I-4", "property": "point defect", "of": {"defect": "Sb on Ge's site"}, "method": {"name": "HSE06 supercell at one k-point, with the atoms held where r²SCAN left them after a search in PBEsol, and corrected for its size", "program": "VASP 6.6.1, with our DFT code for the band gap and the permittivities, our DFT code for the step to the valence-band top, and pydefect 0.10.1 for the correction", "known_error": "Twenty donors' levels were 0.13 eV from measured ones on average, but the eight deeper than 0.1 eV were 0.3 off and the worst 1.2. Any check of this hybrid's levels against measurement, here or in the notes, used r²SCAN's step from the supercell's highest filled level to the valence-band top. None was repeated with the hybrid's own step, which is used here. That step is calculated in our DFT code, and is taken to be the same in VASP."}, "notes": ["Charges from +1 to −1 were calculated, in a supercell of 48 atoms whose images lie 10.3 Å apart. There, at one mean-value k-point, away from Γ, VASP relaxed nine defect structures with PBEsol, and then, with r²SCAN, the best at each charge that the defect held. A relaxation stops, often at its first step in the second functional, once it is predicted to gain under 4 meV more in the first or 8 meV in the second, and that gain is counted. One that runs out of steps may have up to 50 meV left. The size correction (after Kumagai and Oba) uses a static permittivity of 12.8 to 12.9 by axis.", "Only the nearest neighbours are listed, so longer bonds may be left out.", "The remaining notes are on the crystal's structure and ground state.", "With spin–orbit coupling a gap in r²SCAN is usually too narrow, so it needn't be nearer the real one than the gap without."], "caution": "Some of these results are doubtful; see the notes after them.", "values": {"host_band_gap_eV": 1.3, "stable_charges": [1, 0], "further_charges_may_be_stable": true, "transition_levels": [{"charges": "+1/0", "above_valence_band_eV": null, "below_conduction_band_eV": null}]}, "structure": {"cell": {"a": 5.509, "c": 11.079}, "sites": [["Be", "2a", 0, 0, 0], ["Be", "2c", 0, 0.5, 0.25], ["Sn", "2b", 0, 0, 0.5], ["Ge", "2d", 0, 0.5, 0.75], ["As", "8g", 0.21, 0.2363, 0.1298]], "relaxed_in": "r²SCAN", "starting_structure": "a calculated one from the Open Quantum Materials Database"}, "ground_state": {"method": "r²SCAN", "program": "our DFT code", "energy_above_hull_meV_per_atom": 11, "magnetic_order": "none"}, "notes_on_the_results": {"notes": ["VASP then ran HSE06 on three of the defect's structures and on the perfect cell, with the atoms held. Those are the states that were stable in r²SCAN or might become so, and the hybrid hasn't tested any other charge. The valence-band top is the perfect cell's highest level, moved by HSE06's own step from its k-point to the true top, and the gap of 1.3 eV is HSE06's by our DFT code. These values leave out spin–orbit coupling, which narrows the ground state's gap by 0.10 eV. The step from the perfect cell's highest filled level to the valence-band top is 0.64 eV, by two HSE06 runs in our DFT code on r²SCAN's structures: the perfect supercell at its one k-point, and the crystal's own cell on a k-mesh. Having only one k-point shifts that level, usually downwards through the exact exchange, and counting the step from it cancels that error.", "A carrier is widely spread in the hybrid. In so small a cell its exchange with itself and the size correction then make its level too deep, so that isn't settled.", "A charge of −1 isn't counted, since its last carriers are probably the band's own, which only so small a cell holds near the defect.", "As the Fermi level rises through the gap, the defect's charge seems to go from +1 to 0, then −1. (+1/0) isn't settled, and came out 0.93 eV above the valence-band top and 0.38 eV below the conduction-band bottom. (0/−1) isn't settled, and came out 1.16 eV above the valence-band top and 0.14 eV below the conduction-band bottom.", "Counting from the valence-band top, the study from r²SCAN's energies, in the same gap, has (+1/0) at 0.99 eV.", "At a charge of +1, it has 4 As at 2.61 Å, where Ge had 4 As at 2.45 Å. At a charge of 0, with one unpaired electron and 63% of the atoms' spin on four As and one Sb, it has 4 As at 2.67 Å, where Ge had 4 As at 2.45 Å. At a charge of −1, it has 4 As at 2.71 Å, where Ge had 4 As at 2.45 Å.", "At a charge of 0 and −1 a carrier has a wide orbital, which in so small a cell gains up to 0.13 eV too much by exchange with itself, so it may be bound that much less.", "At a charge of −1 the extra electrons spread widely from each of the search's usual starting structures that settled in PBEsol, whose conduction band lies too low. So four distorted starting structures were relaxed again at a k-point where that band lies 0.49 eV higher. None gave a settled structure with those electrons localised in the gap. A DX centre isn't ruled out.", "The remaining notes are on the crystal's structure and ground state.", "At its size, the gap in r²SCAN is typically 20 to 40% too narrow, by our tests, and can be under half the real one."]}, "run_times": {"this_property": ["Our DFT code, r²SCAN single point (8 atoms, 4×4×4 k-mesh): 7 s on 4 vCPUs (AMD EPYC).", "Our DFT code, HSE06 single point with band energies (8 atoms, 5×5×5 k-mesh, bands at 2 k-points): 60 s on 16 vCPUs (AMD EPYC).", "Our DFT code, r²SCAN single point with band energies (8 atoms, 128 k-points, bands at 4 k-points): 23 s on 4 vCPUs (Intel Xeon).", "Our DFT code, r²SCAN DFPT Γ-point phonons, permittivity and Born charges with their ground state (8 atoms, 128 k-points, 432-point k-mesh for the density and further k-points of its own for the field's response): 59 s on 16 vCPUs (AMD EPYC).", "pydefect, finite-size charge corrections, 11 runs: 2 to 3 s each on 4 vCPUs, summing to 24 s.", "Our DFT code, HSE06 single point of the perfect supercell for the step to the valence-band top (48 atoms, 1 k-point): 17 s on 16 vCPUs (Intel Xeon).", "Our DFT code, HSE06 single point with band edges for the step to the valence-band top (8 atoms, 125 k-points): 21 s on 16 vCPUs (Intel Xeon).", "Its runs, timed or not, include those on the perfect crystal, and the semilocal search for the defect's structures."]}}